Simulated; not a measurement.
{"formula": "Ti3CoIr2Ga2Al", "space_group": "Amm2", "property": "relaxed structure and formation energy", "method": {"name": "r²SCAN", "program": "dft", "known_error": "On magnetic metals in our tests, it missed measured formation enthalpies by 0.08 eV per atom and volumes by 2% on average. Its competing phases and elements may have used any of our builds. Put on one zero, their energies agreed within 0.13 meV per atom in nine of ten, but about one magnetic run in fifty ended in another state."}, "notes": ["A learned potential took the relaxation's first steps, and DFT finished it. No distortion of lower symmetry was looked for, except any that an order of spins or orbitals brings, so the crystal may be unstable against one.", "The values with spin–orbit coupling rest on a further run, with no atom moved and the spins started along c. All the others leave it out.", "The hull is built from a list of measured and predicted phases of these elements, in the same method. Most of those were relaxed by a learned potential and then loosely by DFT, which in a few left the potential's cell as it was.", "In our tests the cohesive energies of 22 transition metals missed by 0.4 eV per atom on average, and a compound carries its elements' errors in proportion.", "The states at the Fermi level are averaged over about 0.1 eV.", "A label such as Ti1 counts that element's sites, in the structure's order.", "Our list of phases has no other structure of this formula, so none was compared.", "r²SCAN puts the magnetic metals Cr, Fe and Co too low in energy beside many of their compounds, so one that has been made can seem unstable, most of all where that element is among its competing phases. In our tests, the formation energies of CoSb, Co₂P, Zr₂Co, HfCo₂, FeGe, FeSi and Cr₃Si lay about 0.1 to 0.2 eV per atom above measured ones, but those of Pt's alloys with Cr or Fe (CrPt₃, FePt, FePt₃ and Fe₃Pt) lay about as far below.", "r²SCAN can give a metal moments that are too large, or that the real one lacks, and can choose the wrong order."], "caution": "Some of these results are doubtful; see the notes after them.", "structure": {"cell": {"a": 2.981, "b": 12.354, "c": 7.097}, "sites": [["Ti", "2a", 0, 0, 0], ["Ti", "4d", 0, 0.1919, 0.4345], ["Co", "2a", 0, 0, 0.6242], ["Ir", "4e", 0.5, 0.1645, 0.127], ["Ga", "4e", 0.5, 0.1365, 0.7587], ["Al", "2b", 0.5, 0, 0.3538]], "relaxed_in": "r²SCAN", "before_relaxation": {"source": "a calculated one from the Open Quantum Materials Database", "space_group": "Amm2", "cell": {"a": 2.964, "b": 12.464, "c": 7.162}, "sites": [["Ti", "2a", 0, 0, 0], ["Ti", "4d", 0, 0.1912, 0.436], ["Co", "2a", 0, 0, 0.625], ["Ir", "4e", 0.5, 0.1643, 0.1281], ["Ga", "4e", 0.5, 0.1376, 0.761], ["Al", "2b", 0.5, 0, 0.3529]]}}, "values": {"formation_energy_eV_per_atom": -0.772, "energy_above_hull_meV_per_atom": 34, "cohesive_energy_eV_per_atom": 5.47, "band_gap_eV": 0.0, "states_at_fermi_level_per_eV_per_atom": 0.32, "unenhanced_sommerfeld_coefficient_mJ_per_K2_per_mol_of_atoms": 0.75, "density_g_per_cm3": 9.57, "volume_Å3_per_atom": 14.52, "magnetic_order": "antiferromagnetic", "kind_of_order_is_decided_in_this_method": false, "net_moment_μB_per_formula_unit": 0.0, "formation_energy_with_spin_orbit_eV_per_atom": -0.771, "band_gap_with_spin_orbit_eV": 0.0, "states_at_fermi_level_with_spin_orbit_per_eV_per_atom": 0.32, "dimensions_of_bonding": 3, "is_polar": true, "nearest_neighbours_Å": {"Co–Al": 2.43, "Co–Ga": 2.44, "Ir–Al": 2.59, "Ti–Ir": 2.66, "Ti–Co": 2.67}, "neighbours": {"Ti1": "1 Co at 2.67 Å, 4 Ir at 2.68 Å, 4 Ga at 2.83 Å, 2 Al at 2.92 Å and 2 Ti at 2.98 Å", "Ti2": "4 Ir (2 at 2.66 and 2 at 2.69 Å), 1 Co at 2.73 Å, 4 Ga (2 at 2.83 and 2 at 2.88 Å), 2 Al at 2.86 Å and 2 Ti at 2.98 Å", "Co": "2 Al at 2.43 Å, 4 Ga at 2.44 Å and 3 Ti (1 at 2.67 and 2 at 2.73 Å)", "Ir": "1 Al at 2.59 Å, 2 Ga at 2.63 and 2.64 Å, 6 Ti (2 at 2.66, 2 at 2.68 and 2 at 2.69 Å) and 2 Ir at 2.98 Å", "Ga": "2 Co at 2.44 Å, 2 Ir at 2.63 and 2.64 Å, 6 Ti (4 at 2.83 and 2 at 2.88 Å) and 2 Ga at 2.98 Å", "Al": "2 Co at 2.43 Å, 2 Ir at 2.59 Å, 6 Ti (4 at 2.86 and 2 at 2.92 Å) and 2 Al at 2.98 Å"}, "shortest_distances_of_other_pairs_Å": {"Co–Co": 2.98, "Ga–Al": 3.33}, "lowest_mixture_of_other_formulas": [{"formula": "TiCoIrAl", "space_group": "F-43m", "share_of_atoms": 0.444, "formation_energy_eV_per_atom": -0.901, "structure_is_from": "Alexandria"}, {"formula": "TiIrGa", "space_group": "P-62m", "share_of_atoms": 0.333, "formation_energy_eV_per_atom": -0.865, "structure_is_from": "Alexandria"}, {"formula": "TiGa", "space_group": "P4/mmm", "share_of_atoms": 0.222, "formation_energy_eV_per_atom": -0.527, "structure_is_from": "the Materials Project"}], "energy_above_that_mixture_meV_per_atom": 34}, "notes_on_the_results": {"notes": ["The formation energy is relative to ω-Ti (lower in r²SCAN than its usual form), ferromagnetic fcc Co (lower in r²SCAN than its usual form), fcc Ir, α-Ga and fcc Al.", "The magnetic order is undecided, since the lowest states are too close to rank with confidence."]}, "run_times": {"relaxation_and_ground_state": ["The learned potential PET-OMat, first guess at the structure, which DFT may not use (9 atoms): 11 s on 4 vCPUs (AMD EPYC).", "r²SCAN single point, 8 runs (9 atoms): from 14 s (240 k-points, light settings) to 33 s (300 k-points, spin-polarised, light settings) on 4 vCPUs, summing to 3.5 min.", "r²SCAN single point, 15 runs (spin-polarised): from 20 s (9 atoms, 660 k-points) to 1.8 min (36 atoms, 160 k-points) on 16 vCPUs (AMD EPYC), summing to 13 min.", "r²SCAN relaxation, 2 runs (spin-polarised): 20 s (9 atoms, 288 k-points, 5 steps) and 65 s (18 atoms, 147 k-points, 6 steps) on 16 vCPUs (AMD EPYC).", "r²SCAN relaxation (18 atoms, 147 k-points, spin-polarised, 6 steps): 12 min on 16 vCPUs (AMD EPYC).", "r²SCAN single point with band energies (36 atoms, 160 k-points, bands at 106 k-points, spin-polarised): 3.7 min on 16 vCPUs (AMD EPYC).", "r²SCAN single point with density of states (36 atoms, 42 k-points, 336-point k-mesh for the density of states, spin-polarised): 97 s on 16 vCPUs (AMD EPYC).", "r²SCAN+SOC single point with density of states (36 atoms, 42 k-points, 336-point k-mesh for the density of states): 4.7 min on 16 vCPUs (AMD EPYC).", "Together these used 10 vCPU-hours."]}}